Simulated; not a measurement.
{"formula": "Li2O", "space_group": "Fm-3m", "property": "Seebeck coefficient against doping and temperature", "of": {"carriers": "holes"}, "method": {"name": "Boltzmann equation at a constant relaxation time, on r²SCAN's bands with spin–orbit coupling", "program": "The DFT code and BoltzTraP2 26.3.1", "known_error": "In our only tests with gaps over 1 eV in r²SCAN, on three oxides and TiCoSb, whose gaps reach 2.2 eV, it fell short of all 14 measured coefficients, typically by a third."}, "notes": ["BoltzTraP2 interpolated the bands from 166 k-points that symmetry leaves distinct, and misses further points near the edges by about 1 meV.", "Each mass is that of one parabolic band with as many holes and the same conductivity or Seebeck coefficient.", "While one sign of carrier conducts, the coefficient depends on how the relaxation time changes with energy, and not on its length. The second set of values has scattering in proportion to the density of states, which in doped crystals missed measurements by more, nearly always falling short, and sometimes had the wrong sign.", "Doping only moves the Fermi level in the static crystal's bands, which is crude at 10²¹ per cm³. Phonon drag and polarons are left out, and whether the crystal can be so doped or so heated isn't calculated.", "The remaining notes are on the crystal's structure and ground state.", "The gap in r²SCAN is typically 20 to 30% too narrow, by our tests."], "caution": "Some of these results are doubtful; see the notes after them.", "values": {"net_doping_per_cm3": [1e+18, 1e+19, 1e+20, 1e+21], "seebeck_coefficient_microvolt_per_K": {"300 K": [739, 541, 344, 162], "600 K": [829, 631, 433, 240], "900 K": [882, 684, 485, 290]}, "seebeck_coefficient_with_scattering_by_density_of_states_microvolt_per_K": {"300 K": [673, 475, 283, 121], "600 K": [776, 578, 381, 193], "900 K": [829, 630, 433, 239]}, "conductivity_over_relaxation_time_1e18_per_ohm_m_s": {"300 K": [0.012, 0.12, 1.2, 12], "600 K": [0.012, 0.12, 1.2, 12], "900 K": [0.011, 0.11, 1.1, 11]}, "fermi_level_below_the_valence_band_top_eV": {"300 K": [-0.15, -0.09, -0.03, 0.05], "600 K": [-0.36, -0.24, -0.12, 0.01], "900 K": [-0.6, -0.42, -0.24, -0.05]}, "conductivity_mass_in_electron_masses": {"300 K": [2.4, 2.4, 2.4, 2.4], "600 K": [2.4, 2.4, 2.4, 2.4], "900 K": [2.5, 2.5, 2.5, 2.5]}, "seebeck_mass_in_electron_masses": {"300 K": [6.7, 6.7, 6.7, 6.8], "600 K": [6.7, 6.7, 6.7, 6.7], "900 K": [6.7, 6.7, 6.7, 6.8]}, "highest_power_factor_over_relaxation_time_1e10_W_per_m_K2_s": {"300 K": 31, "600 K": 66, "900 K": 94}, "doping_at_that_power_factor_per_cm3": {"300 K": 1e+21, "600 K": 1e+21, "900 K": 1e+21}, "seebeck_coefficient_at_that_power_factor_microvolt_per_K": {"300 K": 162, "600 K": 240, "900 K": 290}, "gap_of_these_bands_eV": 5.76}, "structure": {"cell": {"a": 4.573}, "sites": [["Li", "8c", 0.25, 0.25, 0.25], ["O", "4a", 0, 0, 0]], "relaxed_in": "r²SCAN", "starting_structure": "a measured one from the Crystallography Open Database"}, "ground_state": {"method": "r²SCAN", "program": "dft", "energy_above_hull_meV_per_atom": 0, "magnetic_order": "none"}, "notes_on_the_results": {"notes": ["The bands have a gap of 5.76 eV, against a gap of 5.77 eV without spin–orbit coupling.", "Within 0.3 eV of their top, the valence bands have maxima at Γ (one valley, shared by 2 bands) and at Γ (one valley, 0.03 eV lower).", "The highest power factor is sought among the dopings of 10¹⁷ to 10²¹ per cm³ that give the coefficient the carriers' own sign, and leave the Fermi level within 0.5 eV of the gap. At 300, 600 and 900 K it is still rising at one of those limits."]}, "run_times": {"this_property": ["r²SCAN+SOC single point with band energies, 3 runs (3 atoms, 7×7×7 k-mesh): from 4 s (bands at 72 k-points) to 4 s (bands at 29 k-points) on 4 vCPUs, summing to 12 s.", "BoltzTraP2, band interpolation and Boltzmann transport (3 atoms, 4 bands, 166 irreducible k-points): 10 s on 4 vCPUs (Intel Xeon).", "BoltzTraP2, band interpolation and search for valleys (3 atoms, 4 bands, 166 irreducible k-points): 7 s on 4 vCPUs (Intel Xeon).", "Together these used 1.9 vCPU-minutes."]}}